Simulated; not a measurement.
{"material": "HfO2 with In on 6.25% of the cation sites and Nb on 6.25% of the cation sites, stress-free", "series": ["Fluorite oxides with 2 In on cation sites and 2 Nb on cation sites, in a cell of 32 formula units, stress-free: the host changes", "HfO2 with 2 X on cation sites and 2 Nb on cation sites, in a cell of 32 formula units, stress-free: the element X changes", "HfO2 with n In on cation sites and n Nb on cation sites, in a cell of 32 formula units, stress-free: the number n changes"], "method": "Plane-wave PAW DFT in our DFT code, with static nuclei, in a neutral periodic cell of 32 formula units, Hf28In2Nb2O64. Structures were searched with the learned potential PET-MAD, which also proposed the steps, and relaxed on r²SCAN+rVV10's forces at the k-point (¼, ¼, ¼). Values in r²SCAN, PBEsol and LDA are each relaxed again in that functional, on its own lattice, and HSE06's are single points on the r²SCAN+rVV10 structures. Energies, gaps and charges are taken on four k-points that include Γ, after a search for lower electronic states, which also tries spin in the main method, and in the others if the gap is narrow. A gap is between the last filled and the first empty level there, a defect's included. The smooth cutoff is centred at 570 eV, or 510 eV in HSE06. The cell's edges are free and its angles held. The polar phase's long axis is a, its polar and spacer layers alternate along b, and its polar axis is c. Space groups are those of the pure oxides. The starting state was tested for a plateau by relaxing its atoms further, towards 0.001 eV/Å, and then its cell if they moved, and any fall of over 0.5 meV per formula unit was kept. The reversed states and any minimum on a route weren't tested so. The cations are in one fixed quasi-random arrangement. Coordinations are Hoppe's effective ones, with their weighted bond lengths. The dopants' and vacancies' sites aren't searched again in the reversed state, so it can differ in energy. Uniform reversal is a climbing elastic band on which the rows of anions along c are held in step, as is the ions' net shift along a and b. The atoms are otherwise free. A barrier is its top over the starting state. That top wasn't tested for a second unstable direction, so a lower way may lie beside it. The polarisation is half the charge that a reversal moves along c, by Berry phases. Those phases, and the images' and the reversed state's energies, are at (¼, ¼, ¼). The steepest slope is the field along c at which the band's own path would run downhill throughout. Nothing is relaxed in a field, so it only estimates the intrinsic coercive field. Real films switch by nuclei and moving walls, at lower fields. The free path holds no atoms, and its barrier depends on the cell's size. It was searched with PET-MAD, on which its way between the saddles rests. The other methods have only the saddle that is highest in the main one.", "known_errors": ["The checks against measurements give mean differences, for r²SCAN+rVV10 unless another method is named. Our marks were set beforehand. A value's is in brackets, and changes between compositions or stresses have to be within 50% of their size, with 80% going the right way.", "The polarisation by the tetragonal route, against spontaneous ones inferred from Y-doped HfO2 films: 12% off on 3 values (mark 20%). This met our marks.", "That polarisation, against √3 times the remanent one of (111) HfO2 films with Ce, Y or Zr: 2.1 times as large on 5 values (mark 20%); the changes are 46% off; 2 of 2 go the right way. This missed our marks. A remanent value counts only the part of a film that is polar and switches.", "The steepest slope of a uniform reversal's energy against its polarisation, on the route where it's least, against the coercive fields along c of (111) HfO2 films with Ce, Y or Zr: 7.7 times as large on 5 values (mark 50%). This missed our marks. Films switch by nuclei and moving walls.", "Barriers have no measured values. Other dopants weren't checked, nor the effects of vacancies or strain.", "VASP's r²SCAN+rVV10 differs by 4% on 22 barriers (of 74 meV per formula unit on average).", "In undoped crystals, on 24 barriers (of 106 meV per formula unit on average), the differences from the RPA are 5% for r²SCAN+rVV10, 7% for r²SCAN, 5% for PBEsol, 9% for LDA and 12% for HSE06.", "The free path is searched twice, the second time harder, and the lower sound one is kept. ", "Our DFT code warns that the Berry phases' mesh is coarse, but 2×2×4 k-points changed 15 polarisations by 0.3% at most.", "Another quasi-random arrangement of the dopants changed 48 uniform barriers by 11% on average, and 37 meV per formula unit at most."], "starting_state": {"r²SCAN+rVV10": {"a_b_c_A": [5.234, 5.013, 5.046], "volume_per_cation_site_A3": 33.1, "by_element": {"In": {"coordination": 6.6, "bond_A": 2.192, "bader_charge_e": 2.03}, "Hf": {"coordination": 6.8, "bond_A": 2.13, "bader_charge_e": 2.73}, "Nb": {"coordination": 6.5, "bond_A": 2.044, "bader_charge_e": 2.88}, "O": {"coordination": 3.4, "bond_A": 2.125, "bader_charge_e": -1.35}}, "mean_anion_shifts_from_fluorite_A": {"tetragonal_along_a": 0.355, "polar_along_c": 0.286, "antipolar_along_c": 0.287}}, "gap_eV": {"r²SCAN+rVV10": 3.55, "HSE06": 4.67}}, "uniform_reversal": {"by the tetragonal structure": {"motion": "The threefold oxygens go back through their fluorite sites, and the same layers end polar.", "barrier_meV_per_formula_unit": {"r²SCAN+rVV10": 76.2, "r²SCAN": 72.4, "PBEsol": 71.6, "LDA": 74.7, "HSE06": 66.5}, "polarisation_uC_per_cm2": {"r²SCAN+rVV10": 54.1, "r²SCAN": 51.9, "PBEsol": 54.3, "LDA": 57.0}, "steepest_slope_as_a_field_there_and_back_MV_per_cm": {"r²SCAN+rVV10": [18.0, 18.6], "r²SCAN": [16.8, 17.6], "PBEsol": [17.9], "LDA": [18.8, 19.4]}, "reversed_state's_energy_meV_per_formula_unit": {"r²SCAN+rVV10": -1.2, "r²SCAN": -1.0, "PBEsol": -1.0, "LDA": -1.2}, "r²SCAN+rVV10": {"tetragonal_minimum": "a distorted one, in which only 54% of the Hf and Zr that could have eight bonds keep them", "anions'_mean_travel_against_the_cations_A": 0.571, "effective_charge_of_an_anion_over_that_travel_e": -1.96, "images": {"charge_switched_uC_per_cm2": [0.0, 7.1, 14.5, 23.9, 35.2, 45.3, 54.5, 64.4, 74.1, 84.7, 93.3, 100.9, 108.2], "energy_meV_per_formula_unit": [0.0, 11.6, 38.0, 65.3, 74.9, 70.8, 66.2, 71.5, 76.4, 66.3, 39.2, 11.2, -1.2], "largest_force_left_eV_per_A": 0.03}}, "top": {"r²SCAN+rVV10": {"a_b_c_A": [5.221, 5.057, 5.055], "volume_per_cation_site_A3": 33.37, "by_element": {"In": {"coordination": 5.7, "bond_A": 2.156, "bader_charge_e": 2.02}, "Hf": {"coordination": 6.3, "bond_A": 2.123, "bader_charge_e": 2.74}, "Nb": {"coordination": 4.9, "bond_A": 1.962, "bader_charge_e": 2.86}, "O": {"coordination": 3.1, "bond_A": 2.113, "bader_charge_e": -1.35}}, "mean_anion_shifts_from_fluorite_A": {"tetragonal_along_a": 0.315, "polar_along_c": -0.1, "antipolar_along_c": -0.078}}, "gap_eV": {"r²SCAN+rVV10": 3.63, "HSE06": 4.74}}}, "with the layers changing roles": {"motion": "The spacer layers turn polar as the polar ones turn into spacers. Halfway is the Pbcn structure, or the tetragonal one where the antipolar shift vanishes.", "barrier_meV_per_formula_unit": {"r²SCAN+rVV10": 77.6, "r²SCAN": 51.9, "PBEsol": 75.3, "HSE06": 38.8}, "HSE06_along_the_band": {"about": "The r²SCAN+rVV10 top is image 8, where the start is 0. HSE06 was run on each inner image whose r²SCAN+rVV10 energy over the start is positive and exceeds 80% of HSE06's at that top, and its highest counts as its top. Its own path wasn't relaxed.", "energy_by_image_meV_per_formula_unit": {"2": 23.9, "3": 35.6, "4": 31.9, "5": 2.6, "6": -21.0, "7": 2.5, "8": 34.8, "9": 38.8, "10": 27.5}}, "polarisation_uC_per_cm2": {"r²SCAN+rVV10": 54.3, "r²SCAN": 51.9, "PBEsol": 54.4, "LDA": 56.9}, "steepest_slope_as_a_field_there_and_back_MV_per_cm": {"r²SCAN+rVV10": [14.4, 14.5], "r²SCAN": [18.8, 18.0], "PBEsol": [14.0, 14.1], "LDA": [18.9, 19.2]}, "reversed_state's_energy_meV_per_formula_unit": {"r²SCAN+rVV10": 1.1, "r²SCAN": 1.3, "PBEsol": 1.2, "LDA": 1.1}, "antipolar_shift_near_halfway_A": {"r²SCAN+rVV10": 0.4, "r²SCAN": 0.4, "PBEsol": 0.4, "LDA": 0.39}, "r²SCAN+rVV10": {"anions'_mean_travel_against_the_cations_A": 0.573, "effective_charge_of_an_anion_over_that_travel_e": -1.96, "images": {"charge_switched_uC_per_cm2": [0.0, 10.1, 20.8, 30.0, 38.5, 48.4, 54.2, 59.7, 70.2, 77.7, 87.0, 98.3, 108.5], "energy_meV_per_formula_unit": [0.0, 13.8, 44.4, 67.4, 76.0, 63.3, 51.0, 63.2, 77.6, 70.9, 48.0, 1.1], "largest_force_left_eV_per_A": 0.04}}, "top": {"r²SCAN+rVV10": {"a_b_c_A": [5.499, 4.991, 5.11], "volume_per_cation_site_A3": 35.06, "by_element": {"In": {"coordination": 5.9, "bond_A": 2.16, "bader_charge_e": 2.03}, "Hf": {"coordination": 5.8, "bond_A": 2.085, "bader_charge_e": 2.74}, "Nb": {"coordination": 5.5, "bond_A": 1.986, "bader_charge_e": 2.9}, "O": {"coordination": 2.9, "bond_A": 2.081, "bader_charge_e": -1.35}}, "mean_anion_shifts_from_fluorite_A": {"tetragonal_along_a": 0.477, "polar_along_c": -0.096, "antipolar_along_c": 0.306}}, "gap_eV": {"r²SCAN+rVV10": 3.96, "HSE06": 5.08}}}, "across the cation planes": {"motion": "The threefold oxygens go on through a plane of cations, by the Pbcm structure. That moves charge the opposite way to the other two routes.", "barrier_meV_per_formula_unit": {"r²SCAN+rVV10": 157.1, "r²SCAN": 170.2, "PBEsol": 158.9, "LDA": 156.0, "HSE06": 186.0}, "polarisation_uC_per_cm2": {"r²SCAN+rVV10": 67.9, "r²SCAN": 69.5, "PBEsol": 67.8, "LDA": 67.4}, "steepest_slope_as_a_field_there_and_back_MV_per_cm": {"r²SCAN+rVV10": [17.1, 16.8], "r²SCAN": [17.9, 17.5], "PBEsol": [17.5, 17.1], "LDA": [17.8, 17.5]}, "reversed_state's_energy_meV_per_formula_unit": {"r²SCAN+rVV10": 1.3, "r²SCAN": 1.5, "PBEsol": 1.5, "LDA": 1.2}, "r²SCAN+rVV10": {"anions'_mean_travel_against_the_cations_A": 0.689, "effective_charge_of_an_anion_over_that_travel_e": -2.04, "images": {"charge_switched_uC_per_cm2": [0.0, 8.1, 18.7, 33.1, 49.7, 67.5, 85.2, 102.2, 116.7, 127.7, 135.8], "energy_meV_per_formula_unit": [0.0, 10.1, 42.1, 92.1, 138.6, 157.0, 139.0, 93.6, 43.9, 11.4, 1.3], "largest_force_left_eV_per_A": 0.04}}, "top": {"r²SCAN+rVV10": {"a_b_c_A": [5.255, 4.97, 4.951], "volume_per_cation_site_A3": 32.32, "by_element": {"In": {"coordination": 5.9, "bond_A": 2.16, "bader_charge_e": 2.02}, "Hf": {"coordination": 6.2, "bond_A": 2.118, "bader_charge_e": 2.72}, "Nb": {"coordination": 5.7, "bond_A": 1.996, "bader_charge_e": 2.86}, "O": {"coordination": 3.1, "bond_A": 2.097, "bader_charge_e": -1.34}}, "mean_anion_shifts_from_fluorite_A": {"tetragonal_along_a": 0.367, "polar_along_c": 0.617, "antipolar_along_c": 0.617}}, "gap_eV": {"r²SCAN+rVV10": 3.75, "HSE06": 4.77}}}}, "easiest_uniform_route": {"r²SCAN+rVV10": "by the tetragonal structure or with the layers changing roles (within 2 meV)", "r²SCAN": "with the layers changing roles", "PBEsol": "by the tetragonal structure", "LDA": "by the tetragonal structure", "HSE06": "with the layers changing roles"}, "lowest_free_path_found": {"search": "PET-MAD relaxed 14 paths, towards 3 reversed states. The one that was kept, by its r²SCAN+rVV10 top, began as the route across the cation planes, taken by single rows of oxygen. It has 4 high summits in PET-MAD, of which r²SCAN+rVV10 refined 2.", "barrier_meV_per_formula_unit": {"r²SCAN+rVV10": 51.8, "r²SCAN": 56.1, "PBEsol": 50.0, "LDA": 49.5}, "PET-MAD": {"deepest_well_on_the_way_under_both_polar_states_meV_per_formula_unit": 14}, "r²SCAN+rVV10": {"barrier_eV_per_cell": 1.66, "barrier_over_the_lowest_uniform_one": 0.68, "rows_of_oxygen_at_the_top": {"under a fifth of the way": 6, "on their way": 2, "over four fifths of the way": 0}}, "top": {"r²SCAN+rVV10": {"a_b_c_A": [5.223, 4.991, 5.042], "volume_per_cation_site_A3": 32.86, "by_element": {"In": {"coordination": 6.3, "bond_A": 2.184, "bader_charge_e": 2.03}, "Hf": {"coordination": 6.7, "bond_A": 2.13, "bader_charge_e": 2.73}, "Nb": {"coordination": 6.6, "bond_A": 2.044, "bader_charge_e": 2.88}, "O": {"coordination": 3.3, "bond_A": 2.122, "bader_charge_e": -1.35}}, "mean_anion_shifts_from_fluorite_A": {"tetragonal_along_a": 0.351, "polar_along_c": 0.421, "antipolar_along_c": 0.429}}, "gap_eV": {"r²SCAN+rVV10": 3.47, "HSE06": 4.56}}}, "changes": {"from": "HfO2, stress-free", "the barrier to uniform reversal by the tetragonal structure, in meV per formula unit": {"r²SCAN+rVV10": -9.4, "r²SCAN": -12.2, "PBEsol": -8.2, "LDA": -4.2, "HSE06": -13.7, "methods_agree_on_the_sign": "yes"}, "the barrier to uniform reversal with the layers changing roles, in meV per formula unit": {"r²SCAN": -13.6, "HSE06": -13.2, "methods_agree_on_the_sign": "yes"}, "the barrier to uniform reversal across the cation planes, in meV per formula unit": {"r²SCAN+rVV10": -10.6, "r²SCAN": -11.8, "PBEsol": -11.6, "LDA": -10.2, "HSE06": -14.1, "methods_agree_on_the_sign": "yes"}, "the barrier on the lowest free path found, in meV per formula unit": {"r²SCAN+rVV10": -9.1, "PBEsol": -10.0, "LDA": -10.2, "methods_agree_on_the_sign": "yes"}, "the polarisation that reverses by the tetragonal structure, in μC/cm²": {"r²SCAN+rVV10": 0.2, "r²SCAN": -0.3, "PBEsol": -0.1, "LDA": 0.1, "methods_agree_on_the_sign": "too close to tell"}, "the polarisation that reverses across the cation planes, in μC/cm²": {"r²SCAN+rVV10": -0.3, "r²SCAN": 0.2, "PBEsol": 0.1, "LDA": 0.0, "methods_agree_on_the_sign": "too close to tell"}}, "r²SCAN+rVV10_structure_at_the_top_by_the_tetragonal_structure": {"cell_A": [[10.442, 0.0, 0.0], [0.0, 10.114, 0.0], [0.0, 0.0, 10.11]], "fractional_positions": {"In": "0.9975 0.0016 0.0258; 0.4964 0.5042 0.5336", "Hf": "0.9972 0.0092 0.5174; 0.9988 0.2382 0.2634; 0.0083 0.2415 0.7727; 0.9952 0.4948 0.0198; 0.0047 0.5019 0.5164; 0.9951 0.7571 0.2696; 0.9998 0.7537 0.7738; 0.2643 0.0098 0.2748; 0.2562 0.0079 0.7775; 0.2481 0.2494 0.0286; 0.2525 0.2546 0.5306; 0.2451 0.5027 0.7758; 0.2427 0.7481 0.0207; 0.2368 0.7598 0.5163; 0.4961 0.0015 0.0299; 0.4910 0.0004 0.5314; 0.5104 0.2506 0.2839; 0.5082 0.2591 0.7767; 0.4920 0.5036 0.0300; 0.5128 0.7411 0.2855; 0.7470 0.9951 0.2786; 0.7518 0.0011 0.7820; 0.7352 0.2433 0.0254; 0.7437 0.2394 0.5258; 0.7649 0.4998 0.2732; 0.7661 0.4931 0.7611; 0.7467 0.7449 0.0267; 0.7523 0.7432 0.5293", "Nb": "0.2559 0.5113 0.2799; 0.5043 0.7434 0.7793", "O": "0.1481 0.1143 0.1492; 0.1055 0.1342 0.3975; 0.1499 0.1176 0.6436; 0.1062 0.1144 0.8910; 0.0866 0.3524 0.1260; 0.1711 0.3860 0.3903; 0.0981 0.3646 0.6335; 0.1589 0.3616 0.8857; 0.1595 0.5986 0.1398; 0.1041 0.6279 0.3845; 0.1561 0.6137 0.6335; 0.0963 0.6161 0.8901; 0.0873 0.8393 0.1129; 0.1512 0.8754 0.3697; 0.0803 0.8560 0.6153; 0.1669 0.8507 0.8601; 0.3988 0.1360 0.1599; 0.3551 0.1266 0.4122; 0.3997 0.1339 0.6612; 0.3502 0.1148 0.9160; 0.3337 0.3934 0.1498; 0.4098 0.3801 0.3945; 0.3509 0.3829 0.6542; 0.4046 0.3685 0.9076; 0.4000 0.6385 0.1515; 0.3486 0.6302 0.3949; 0.4013 0.6495 0.6543; 0.3494 0.6190 0.9002; 0.3344 0.8969 0.1185; 0.4054 0.8808 0.3805; 0.3293 0.9005 0.6192; 0.4131 0.8748 0.8755; 0.6428 0.1140 0.1515; 0.6016 0.1166 0.4050; 0.6464 0.1157 0.6518; 0.5967 0.1292 0.9040; 0.5836 0.3589 0.1299; 0.6747 0.3512 0.3691; 0.6070 0.3654 0.6358; 0.6582 0.3784 0.8843; 0.6498 0.6156 0.1502; 0.6124 0.6139 0.4044; 0.6540 0.6315 0.6651; 0.5898 0.6374 0.9091; 0.5899 0.8678 0.1537; 0.6520 0.8672 0.4057; 0.5816 0.8686 0.6589; 0.6552 0.8816 0.9089; 0.8853 0.1298 0.1409; 0.8528 0.1316 0.3904; 0.8992 0.1351 0.6375; 0.8456 0.1479 0.8825; 0.8365 0.3879 0.1160; 0.9266 0.3959 0.3602; 0.8479 0.3902 0.6083; 0.9176 0.3952 0.8613; 0.9034 0.6247 0.1440; 0.8560 0.6350 0.3945; 0.9054 0.6293 0.6417; 0.8439 0.6340 0.8911; 0.8394 0.8700 0.1515; 0.9019 0.8868 0.3896; 0.8363 0.8847 0.6412; 0.9035 0.8871 0.8848"}}, "run_times": ["tighter r²SCAN+rVV10 relaxations of the phases in our DFT code, 15 runs (96 atoms): 41 to 241 s each on 8 vCPUs (AMD EPYC, Intel Xeon).", "one route's r²SCAN+rVV10 relaxations and elastic bands in our DFT code, with starts and steps from PET-MAD, 4 runs (96 atoms): 730 to 1,463 s each on 8 vCPUs (AMD EPYC, Intel Xeon).", "a search for paths with PET-MAD, and its r²SCAN+rVV10 saddles in our DFT code, 2 runs (96 atoms): 983 to 1,871 s each on 16 vCPUs (Intel Xeon).", "r²SCAN+rVV10 single points in our DFT code, with a search for lower electronic states and Bader charges (96 atoms): 927 s on 16 vCPUs (AMD EPYC).", "the phases, bands and saddle relaxed again in r²SCAN, in our DFT code, with steps from PET-MAD (96 atoms): 5,179 s on 8 vCPUs (Intel Xeon).", "tighter r²SCAN relaxations of the phases in our DFT code (96 atoms): 325 s on 8 vCPUs (Intel Xeon).", "r²SCAN single points in our DFT code, with a search for lower electronic states (96 atoms): 989 s on 16 vCPUs (Intel Xeon).", "the phases, bands and saddle relaxed again in PBEsol, in our DFT code, with steps from PET-MAD (96 atoms): 2,296 s on 8 vCPUs (AMD EPYC).", "tighter PBEsol relaxations of the phases in our DFT code (96 atoms): 561 s on 8 vCPUs (Intel Xeon).", "PBEsol single points in our DFT code, with a search for lower electronic states (96 atoms): 137 s on 16 vCPUs (AMD EPYC).", "the phases, bands and saddle relaxed again in LDA, in our DFT code, with steps from PET-MAD (96 atoms): 3,300 s on 8 vCPUs (AMD EPYC).", "tighter LDA relaxations of the phases in our DFT code (96 atoms): 539 s on 8 vCPUs (Intel Xeon).", "LDA single points in our DFT code, with a search for lower electronic states (96 atoms): 304 s on 16 vCPUs (Intel Xeon).", "HSE06 single points in our DFT code, with a search for lower electronic states (96 atoms): 2,625 s on 16 vCPUs (AMD EPYC).", "r²SCAN+rVV10 single points in our DFT code, with a search for lower electronic states and Berry phases (96 atoms): 3,245 s on 16 vCPUs (Intel Xeon).", "r²SCAN single points in our DFT code, with a search for lower electronic states and Berry phases (96 atoms): 2,622 s on 16 vCPUs (AMD EPYC).", "PBEsol single points in our DFT code, with a search for lower electronic states and Berry phases (96 atoms): 506 s on 16 vCPUs (Intel Xeon).", "LDA single points in our DFT code, with a search for lower electronic states and Berry phases (96 atoms): 331 s on 16 vCPUs (Intel Xeon).", "r²SCAN+rVV10 single points in our DFT code, with a search for lower electronic states, 2 runs (96 atoms): 225 to 328 s each on 16 vCPUs (AMD EPYC, Intel Xeon 6975P-C).", "HSE06 single points in our DFT code, with a search for lower electronic states (96 atoms): 93 s on one H100."]}